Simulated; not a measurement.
{"formula": "CaAuIn2", "space_group": "Cmcm", "property": "Seebeck coefficient against doping and temperature", "of": {"carriers": "electrons"}, "method": {"name": "Boltzmann equation at a constant relaxation time, on HSE06's bands with spin–orbit coupling, as our own script fitted them to its levels and r²SCAN's", "program": "The DFT code and BoltzTraP2 26.3.1", "known_error": "In our tests on five undoped semimetals at 300 K, it had the wrong sign in two, and missed the measured coefficients by 8 to 79 μV/K, while it gave another, Fe₂VAl, a false gap of about 1 eV. In later tests with the DFT code on ScAs and WSi₂, whose bands overlap by over 1 eV, it had the right signs, and missed their small coefficients by up to 7 μV/K. Our only test on a doped crystal whose bands overlap by over 0.1 eV in r²SCAN was Cu₃SbSe₄, which is really a semiconductor, and there it missed measured coefficients by up to 370 μV/K."}, "notes": ["Each mass is that of one parabolic band with as many electrons and the same conductivity or Seebeck coefficient. Those are of the electrons alone, and count the undoped crystal's own among them. The Seebeck mass is null where no such band was found.", "The values without an axis are for grains of all orientations side by side.", "While one sign of carrier conducts, the coefficient depends on how the relaxation time changes with energy, and not on its length. The second set of values has scattering in proportion to the density of states, which in doped crystals missed measurements by more, nearly always falling short, and sometimes had the wrong sign. Among undoped semimetals it had the measured sign in CoSi, NbP, NbAs, TaAs and ScAs, but on r²SCAN's bands not in Fe₂VAl.", "Doping only moves the Fermi level in the static crystal's bands, which is crude at 10²¹ per cm³. Phonon drag and polarons are left out, and whether the crystal can be so doped or so heated isn't calculated."], "caution": "Some of these results are doubtful; see the notes after them.", "structure": {"cell": {"a": 4.581, "b": 10.864, "c": 7.6}, "sites": [["Ca", "4c", 0, 0.0749, 0.25], ["Au", "4c", 0, 0.7888, 0.25], ["In", "8f", 0, 0.3645, 0.0509]], "relaxed_in": "r²SCAN", "starting_structure": "a measured one from the Crystallography Open Database"}, "values": {"seebeck_coefficient_microvolt_per_K": null}, "ground_state": {"method": "r²SCAN", "program": "dft", "energy_above_hull_meV_per_atom": 0, "magnetic_order": "none"}, "notes_on_the_results": {"notes": ["The interpolation misses further points by about 17 meV and puts a band edge 58 meV beyond every calculated level, which is more than our check allows. So the figures are only a guide, and aren't counted as this crystal's values.", "The bands are r²SCAN's, corrected by a fit to HSE06's own levels at 66 k-points. Near the edges the fit misses a point that is left out of it by about 29 meV, on average.", "The bands have an overlap of 2.87 eV, against an overlap of 2.53 eV in r²SCAN with spin–orbit coupling. A narrow gap or an overlap can change much with the method, and these results with it. HSE06 was made self-consistent on a thin k-mesh, which can widen a narrow gap by about 0.05 eV.", "Within 0.3 eV of their bottom, the conduction bands have minima at a point near k = (0.36, 0, 0) (2 valleys). Here k is in the reciprocal axes of the conventional cell. Valleys with a barrier of under 15 meV between them count as one.", "BoltzTraP2 interpolated the bands from 815 k-points that symmetry leaves distinct, and misses further points in and around the overlap by about 17 meV.", "If the real crystal has a gap, even HSE06 may leave it too narrow or closed, since the structure was relaxed without one, which can move the bonds that set it.", "The undoped crystal's own electrons and holes change the coefficient by 10 μV/K or more up to 10²¹ per cm³ at 300 K, up to 10²¹ at 600 K and up to 10²¹ at 900 K, and the second set's often at heavier doping and lower temperature too. Those values, of which some even have their sign reversed, hang on the overlap, and on giving electrons and holes the same relaxation time.", "The undoped values hang on the overlap, and the coefficient above all on the assumption that electrons and holes have the same relaxation time. At 900 K the two sets disagree even in its sign, so the bands alone don't settle it.", "The highest power factor is sought among the dopings of 10¹⁷ to 10²¹ per cm³ that give the coefficient the carriers' own sign, and leave the Fermi level within 0.5 eV of the overlap. At 900 K there is no such doping. At 300 and 600 K its coefficient is under 100 μV/K in size, so the carriers' own conduction of heat would leave a poor thermoelectric."]}, "run_times": {"this_property": ["r²SCAN+SOC single point with band energies, 14 runs (8 atoms, 288 k-points): from 12 s (bands at 12 k-points) to 1.8 min (bands at 88 k-points) on 16 vCPUs, summing to 8.0 min.", "Gaussian-process model of a hybrid's correction to the bands, 5 runs: 1 to 2 s each on 4 vCPUs (AMD EPYC), summing to 7 s.", "HSE06+SOC single point with band energies, 4 runs (8 atoms, 32 k-points, light settings): from 6.0 min (bands at 12 k-points) to 8.8 min (bands at 18 k-points) on 16 vCPUs (AMD EPYC), summing to 29 min.", "BoltzTraP2, band interpolation and Boltzmann transport (8 atoms, 12 bands, 815 irreducible k-points): 34 s on 4 vCPUs (AMD EPYC).", "BoltzTraP2, band interpolation and search for valleys (8 atoms, 12 bands, 815 irreducible k-points): 26 s on 4 vCPUs (AMD EPYC).", "Together these used 10 vCPU-hours."]}}